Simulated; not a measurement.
{"formula": "GeSi", "space_group": "F-43m", "property": "large polarons", "method": {"name": "r²SCAN, by Fröhlich's model and Feynman's solution of it, from the band masses, the Born charges and the vibrations at Γ", "program": "dft", "known_error": "In our tests on six simple semiconductors and halides, the electrons' coupling lay within 20% of the value that follows from measurements in five (listed by Devreese, arXiv:cond-mat/0004497) and was half of it in CuCl (whose measured phonon we took from memory), and holes, edges of d or f bands and compounds of Pb, Bi or Po weren't tested."}, "notes": ["Masses are in electron masses, at the polar phonons' energy from each band edge, and α is the Fröhlich coupling. The model leaves out short-range forces, which can trap a carrier whatever its α.", "Here k is in the reciprocal vectors of the cell that is given."], "caution": "Some of these results are doubtful; see the notes after them.", "values": {"electron_frohlich_coupling": 0.0, "electron_polaron_binding_meV": 0.023, "electron_polaron_mass_m_e": 0.28, "hole_frohlich_coupling": 0.0, "hole_polaron_binding_meV": 0.022, "hole_polaron_mass_m_e": 0.28, "mean_longitudinal_polar_phonon_meV": 52}, "structure": {"cell": {"a": 5.545}, "sites": [["Ge", "4a", 0, 0, 0], ["Si", "4c", 0.25, 0.25, 0.25]], "relaxed_in": "r²SCAN", "starting_structure": "a calculated one from the Materials Project"}, "ground_state": {"method": "r²SCAN", "program": "dft", "energy_above_hull_meV_per_atom": 13, "magnetic_order": "none"}, "notes_on_the_results": {"notes": ["ε∞ is 12.95 and ε₀ is 13.0, and 1/ε∞ − 1/ε₀, as a mean over directions, is 0.0000487. The longitudinal polar modes that screen most lie at about 52 meV.", "Electrons, at a point near k = (0.86, 0, 0): the conductivity mass is 0.28, and α uses ⟨√m⟩² = 0.31. Summed over the polar modes, α is 0.00, and with a mean phonon of 52 meV the length √(ħ/2mω) is 15.4 Å. The polaron is bound by 0.023 meV, and its mass is 0.28. With the band's anisotropy, the coupling is taken to add to the polaron's mass as α = 0.00 would in a round band. By direction and band, the masses run from about 0.20 to 0.94 or more, so one mass stands for them only roughly.", "Holes, at Γ: the conductivity mass is 0.28, and α uses ⟨√m⟩² = 0.30, over 3 bands. Summed over the polar modes, α is 0.00, and with a mean phonon of 52 meV the length √(ħ/2mω) is 15.7 Å. The polaron is bound by 0.022 meV, and its mass is 0.28. With the band's anisotropy, the coupling is taken to add to the polaron's mass as α = 0.00 would in a round band. By direction and band, the masses run from about 0.066 to 1.5 or more, so one mass stands for them only roughly.", "With so narrow a calculated gap, ε∞ and a light band's mass can be far off, and the polarons' values with them.", "The remaining notes are on the crystal's structure and ground state.", "At its size, the gap in r²SCAN is typically 20 to 40% too narrow, by our tests, and can be under half the real one."]}, "run_times": {"this_property": ["r²SCAN DFPT Γ-point phonons, permittivity and Born charges with their ground state (2 atoms, 7×7×7 k-mesh, 10×10×10 k-mesh for the density and further k-points of its own for the field's response): 12 s on 4 vCPUs (Intel Xeon 6975P-C).", "r²SCAN single point with band energies, 3 runs (2 atoms, 8×8×8 k-mesh): from 5 s (bands at 1 k-point) to 6 s (bands at 49 k-points) on 4 vCPUs (AMD EPYC), summing to 17 s.", "Together these used 1.9 vCPU-minutes."]}}